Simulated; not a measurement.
{"formula": "CaSc3Rh4", "space_group": "R-3m", "property": "surface energy and work function", "of": {"face": "(1 0 -1 1)", "termination": "half a plane of Ca, with Rh at 0.50 Å beneath it as cut"}, "method": {"name": "r²SCAN on a slab", "program": "dft", "known_error": "In our r²SCAN tests, work functions were 0.2 eV too low on average and up to 0.7 (37 faces of 16 crystals), and five elements' mean surface energies within 21% of measurement; compounds' are untested."}, "notes": ["The surface stress is rough: in our test on one face of a metal, it went from 0.8 to 1.9 N/m with the mesh and the thickness.", "The cut leaves half of one plane on each side, and a face that ends in a whole plane can have very different values.", "The cut breaks 22.8 Sc–Rh (2.78 to 2.83 Å), 11.4 Ca–Rh (2.85 to 2.91 Å), 11.4 Rh–Rh (3.15 to 3.24 Å), 8.6 Ca–Sc (3.26 Å) and 5.7 Sc–Sc (3.24 Å) bonds per nm², for the two new faces together.", "The slab is bare and stoichiometric. A learned potential (PET-OMat) chose its cut and starting positions, from which r²SCAN relaxed it. A reconstruction may have been missed, and no other thickness was tried."], "structure": {"cell": {"a": 4.587, "c": 22.587}, "sites": [["Ca", "3a", 0, 0, 0], ["Sc", "3b", 0, 0, 0.5], ["Sc", "6c", 0, 0, 0.249], ["Rh", "6c", 0, 0, 0.1288], ["Rh", "6c", 0, 0, 0.3798]], "relaxed_in": "r²SCAN", "starting_structure": "a calculated one from the Alexandria database", "slab": {"atoms": 48, "thickness_A": 11.7, "surface_cell": {"a": 4.59, "b": 15.29, "gamma": 90.0}}}, "values": {"surface_energy_J_per_m2": 1.73, "work_function_eV": 3.04, "tensile_surface_stress_averaged_over_directions_N_per_m": 2.0, "outer_atoms_move_out_from_slab_middle_A": {"Ca": 0.28}}, "ground_state": {"method": "r²SCAN", "program": "dft", "energy_above_hull_meV_per_atom": 34, "magnetic_order": "none"}, "notes_on_the_results": {"notes": ["Another cut of this face gives 1.75 J/m², as the mean of its two sides."]}, "run_times": {"this_property": ["The learned potential PET-OMat, first guess at the structure, which DFT may not use (8 atoms): 14 s on 4 vCPUs (AMD EPYC).", "The learned potential PET-OMat, screening and relaxations of candidate slabs, 3 runs (at most 112 atoms): from 44 s (1 face) to 2.4 min (15 faces) on 16 vCPUs (AMD EPYC), summing to 4.1 min.", "r²SCAN relaxation in a fixed cell, 6 runs (cell with vacuum): from 10 s (16 atoms, 64 k-points, 4 steps) to 60 s (48 atoms, 24 k-points, 5 steps) on 16 vCPUs (AMD EPYC), summing to 3.3 min.", "r²SCAN single point, 3 runs: from 71 s (16 atoms, 144 k-points, cell with vacuum) to 2.7 min (8 atoms, 1,428 k-points) on 4 vCPUs (Intel Xeon), summing to 5.3 min.", "r²SCAN single point, 8 runs: from 22 s (8 atoms, 1,512 k-points) to 96 s (24 atoms, 84 k-points, cell with vacuum) on 16 vCPUs, summing to 6.1 min.", "Together these used 4.0 vCPU-hours.", "These runs were for 6 cuts of its faces together."]}}